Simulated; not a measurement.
{"formula": "ZnInGaO4", "crystal": "ordered InGaZnO4", "space_group": "R3m", "property": "how much a point defect lowers the lattice thermal conductivity", "of": {"defect": "Sn on Zn's site", "site": "3a (0, 0, -0.0004)", "charge": 2, "unpaired_electrons": 0, "guest's_distance_from_that_site_in_r²SCAN_Å": 0.07, "masses_amu": {"Sn": 118.7, "Zn": 65.4}, "1e20_per_cm3_as_percent_of_the_atoms": 0.12}, "series": ["Defects on Zn's site in ordered InGaZnO4, at a charge of +2, as scatterers of heat", "Sn on Zn's site in ordered InGaZnO4, at each charge, as a scatterer of heat", "Sn on Zn's site in different crystals, at a charge of +2, as a scatterer of heat"], "method": {"programs": "VASP 6.6.1 for the forces, phono3py 4.13 for three-phonon scattering and the Boltzmann equation, FourPhonon 1.3 for four-phonon scattering, and our own scripts for the sum over the three lowest branches, isotope scattering (by Tamura's formula), relaxations, force constants and T-matrix", "steps": ["The defect's spin and starting structure were taken from a separate search of ours in VASP, among several structures. By that search's energies in r²SCAN, set against HSE06's band edges, this is its stable charge for Fermi levels from 0 to 2.92 eV above the valence-band top, in a gap of 3.03 eV.", "It was relaxed in r²SCAN in supercells of 63 and 175 sites, and from r²SCAN's structure in HSE06 and in PBEsol in 63, each at that method's own lattice constants, in a uniform background charge. Its distances and stretching constants are given for the large supercell in r²SCAN, and for the small one in the other two.", "In each of those, force constants were calculated for the guest and its first neighbours, and for any far-moved or spin-bearing atoms and their neighbours, by moves of ±0.02 Å, with symmetry used for equivalent atoms. In r²SCAN's small supercell that was done for the nearest 15 atoms, out to about the second neighbours, and every method takes the outer ones' part from there. HSE06 and PBEsol take the change from the small supercell to the large one from r²SCAN. Further out, to about 9 Å, the change in the force constants comes from the defect's strain and the pure crystal's third-order constants.", "Each phonon's rate of scattering is the T-matrix's, which holds to all orders for one defect in an endless crystal (after Mingo and others, 2010). It's averaged over the defect's orientations, multiplied by the concentration, and added to the phonon's other rates. A rate that is given for a frequency is a weighted mean over the phonons within about 12% of it, each scaled to it as the fourth power (or within about 20% and as the square, for the pure crystal's). So near a sharp resonance it can be far from the rate at that very frequency. Mass and bonds interfere, so their separate parts don't add up to the whole. A resonance here is a frequency at which one scattering channel's phase shift rises through an odd multiple of π/2, where that channel scatters as strongly as it can. It may be sharp or very broad, and is counted only if the shift goes on by at least 0.1π before it falls back. The shifts are found with the crystal's spectrum smoothed over about 0.2% of its highest frequency, so a resonance that needs a sharper feature of that spectrum, such as a flat band's edge, isn't counted. In 200 tests on coarser grids of frequencies and wavevectors, 96% gave the same result within 3%. In the others the lowest resonance moved by up to 60%, or was found on only one grid.", "The pure crystal was relaxed in each method, at 0 K and with no thermal expansion. HSE06's was relaxed in r²SCAN with the hybrid's change in the forces and stress added, as found in a supercell of 63 atoms.", "Its harmonic force constants come from moving each atom by ±0.02 Å, in r²SCAN in a supercell of 224 atoms. HSE06's and PBEsol's are those, plus the method's own difference from r²SCAN in 63 atoms. Each supercell has one k-point, away from Γ, and a cutoff of 420 eV. The dipoles' long-range part has VASP's Born charges in PBEsol, and the electronic permittivity in r²SCAN from our DFT code. It's multiplied by 1.07 in HSE06 and 0.89 in PBEsol, as fitted to their distant force constants.", "Its third- and fourth-order constants were fitted to the forces in small, randomly shaken supercells, in r²SCAN and in PBEsol. HSE06 has no fit of its own. It takes r²SCAN's, with the third order multiplied by 0.97, the ratio of the two methods' cubic forces in one shaken supercell.", "The conductivity is the lattice's alone, with three-phonon, four-phonon and natural isotope scattering, and is a mean over directions unless one is named. Relaxation times were summed over a mesh of 4,761 wavevectors, except in the three lowest branches, which our own script summed over 6,000 distinct ones that crowd towards Γ. There the three- and four-phonon rates are interpolated, with the three-phonon ones near Γ calculated on meshes two and four times as fine. For longer waves than were calculated, both are taken to fall as the square of the frequency. What the full solution of the Boltzmann equation adds to the relaxation times' result was taken from a mesh of 729 wavevectors, and the tunnelling between branches was added."], "known_error": "This method missed our pass mark against measurements at 300 K. For 11 impurities that give few free carriers, r²SCAN's added thermal resistivity is typically off by a factor of 1.6, either way, where the mark was 1.5. The worst three are off by 2.5 to 3, and the conductivity itself typically by 22%. Of 21 pairs of their samples that differ clearly, 15 are in the right order. A twelfth impurity gave no result. No oxide is in that check. It's much worse for dopants that give free carriers. For five in Si, 3C-SiC and GaN, the measured added resistivity is typically four times r²SCAN's, and can be far more, probably because the carriers' own scattering is left out. So these values aren't those of a crystal with that many free carriers. The change in the force constants is cut off beyond the nearest atoms, in every method alike. Against r²SCAN's own forces for a frozen sound wave, on ten dopants, that put the bonds' part of the scattering off by about 10% in the middle of the acoustic band, and by a typical factor of 1.5 (2.7 at worst) at the lowest frequencies tested, either way. Against published calculations of 12 defects, r²SCAN's added resistivity is within 40% for nine. For three shallow dopants it's about two to four times smaller than theirs, which we haven't explained."}, "results": {"r²SCAN": {"mean_conductivity_at_300_K_without_free_carriers_W_per_m_K": {"pure": 24.6, "1e17 per cm³": 24.6, "1e18 per cm³": 24.6, "1e19 per cm³": 24.2, "1e20 per cm³": 21.6, "1e21 per cm³": 14.1}, "defects_per_cm3_that_lower_it_by": {"a tenth": 7.7e+19, "half": "over 1e21"}, "with_1e20_defects_per_cm3": {"fall_at_300_K_percent": 12, "added_thermal_resistivity_at_300_K_m_K_per_kW": 5.7, "conductivity_at_300_K_with_part_of_the_scattering_W_per_m_K": {"the change of mass alone": 22.3, "the change of the bonds alone": 22.4}, "other_conductivities_W_per_m_K": {"across c, at 300 K": {"pure": 27.8, "with_defects": 24.1}, "along c, at 300 K": {"pure": 18.2, "with_defects": 16.7}, "at 200 K": {"pure": 43.5, "with_defects": 35.6}, "at 400 K": {"pure": 17.2, "with_defects": 15.7}, "at 600 K": {"pure": 10.6, "with_defects": 10.0}, "with boundaries that limit free paths to 20 nm, at 300 K": {"pure": 5.76, "with_defects": 5.16}, "with boundaries that limit free paths to 100 nm, at 300 K": {"pure": 10.4, "with_defects": 8.86}, "with boundaries that limit free paths to 1000 nm, at 300 K": {"pure": 17.0, "with_defects": 14.3}}, "below_which_half_of_the_heat_is_carried_by_relaxation_times_at_300_K": {"frequency_THz": {"pure": 1.7}, "free_path_nm": {"pure": 180}}, "mean_scattering_rates_of_phonons_at_300_K_per_ns": {"0.5 THz": {"by_the_defects": 0.011, "by_their_mass_alone": 0.0037, "by_their_bonds_alone": 0.0069, "in_the_pure_crystal": 1.8}, "1 THz": {"by_the_defects": 0.21, "by_their_mass_alone": 0.071, "by_their_bonds_alone": 0.14, "in_the_pure_crystal": 8.0}, "1.5 THz": {"by_the_defects": 1.6, "by_their_mass_alone": 0.52, "by_their_bonds_alone": 1.1, "in_the_pure_crystal": 21}, "2 THz": {"by_the_defects": 8.8, "by_their_mass_alone": 3.0, "by_their_bonds_alone": 6.6, "in_the_pure_crystal": 37}, "3 THz": {"by_the_defects": 48, "by_their_mass_alone": 27, "by_their_bonds_alone": 35, "in_the_pure_crystal": 130}, "4 THz": {"by_the_defects": 38, "by_their_mass_alone": 36, "by_their_bonds_alone": 31, "in_the_pure_crystal": 170}}}, "lowest_resonance": {"frequency_THz": 5.0}, "the_guest's_neighbours": [{"to": "3 O", "distance_Å": 1.99, "stretching_constant_eV_per_Å2": 14.7}, {"to": "1 O", "distance_Å": 1.99, "stretching_constant_eV_per_Å2": 13.4}, {"to": "1 O", "distance_Å": 2.27, "stretching_constant_eV_per_Å2": 1.1}], "Zn's_neighbours_in_the_pure_crystal": [{"to": "1 O", "distance_Å": 1.97, "stretching_constant_eV_per_Å2": 5.5}, {"to": "3 O", "distance_Å": 2.0, "stretching_constant_eV_per_Å2": 4.9}, {"to": "1 O", "distance_Å": 2.52, "stretching_constant_eV_per_Å2": -0.7}], "principal_stiffnesses_against_moving_that_atom_alone_eV_per_Å2": {"Sn": [26.5, 29.0, 29.0], "Zn in the pure crystal": [10.4, 10.4, 11.0]}}, "HSE06": {"mean_conductivity_at_300_K_without_free_carriers_W_per_m_K": {"pure": 25.5, "1e17 per cm³": 25.5, "1e18 per cm³": 25.4, "1e19 per cm³": 25.1, "1e20 per cm³": 22.3, "1e21 per cm³": 14.5}, "defects_per_cm3_that_lower_it_by": {"a tenth": 7.4e+19, "half": "over 1e21"}, "with_1e20_defects_per_cm3": {"fall_at_300_K_percent": 13, "added_thermal_resistivity_at_300_K_m_K_per_kW": 5.6, "conductivity_at_300_K_with_part_of_the_scattering_W_per_m_K": {"the change of mass alone": 23.0, "the change of the bonds alone": 23.1}, "other_conductivities_W_per_m_K": {"across c, at 300 K": {"pure": 28.7, "with_defects": 24.8}, "along c, at 300 K": {"pure": 19.1, "with_defects": 17.4}, "at 200 K": {"pure": 44.8, "with_defects": 36.4}, "at 400 K": {"pure": 17.8, "with_defects": 16.1}, "at 600 K": {"pure": 11.0, "with_defects": 10.3}, "with boundaries that limit free paths to 20 nm, at 300 K": {"pure": 5.88, "with_defects": 5.25}, "with boundaries that limit free paths to 100 nm, at 300 K": {"pure": 10.7, "with_defects": 9.05}, "with boundaries that limit free paths to 1000 nm, at 300 K": {"pure": 17.4, "with_defects": 14.6}}, "below_which_half_of_the_heat_is_carried_by_relaxation_times_at_300_K": {"frequency_THz": {"pure": 1.7}, "free_path_nm": {"pure": 180}}, "mean_scattering_rates_of_phonons_at_300_K_per_ns": {"0.5 THz": {"by_the_defects": 0.011, "by_their_mass_alone": 0.0034, "by_their_bonds_alone": 0.0077, "in_the_pure_crystal": 1.7}, "1 THz": {"by_the_defects": 0.22, "by_their_mass_alone": 0.065, "by_their_bonds_alone": 0.16, "in_the_pure_crystal": 8.2}, "1.5 THz": {"by_the_defects": 1.6, "by_their_mass_alone": 0.45, "by_their_bonds_alone": 1.2, "in_the_pure_crystal": 20}, "2 THz": {"by_the_defects": 8.8, "by_their_mass_alone": 2.4, "by_their_bonds_alone": 7.3, "in_the_pure_crystal": 35}, "3 THz": {"by_the_defects": 48, "by_their_mass_alone": 23, "by_their_bonds_alone": 39, "in_the_pure_crystal": 120}, "4 THz": {"by_the_defects": 40, "by_their_mass_alone": 39, "by_their_bonds_alone": 30, "in_the_pure_crystal": 170}}}, "lowest_resonance": {"frequency_THz": 5.1}, "the_guest's_neighbours": [{"to": "3 O", "distance_Å": 1.97, "stretching_constant_eV_per_Å2": 15.3}, {"to": "1 O", "distance_Å": 1.99, "stretching_constant_eV_per_Å2": 13.0}, {"to": "1 O", "distance_Å": 2.28, "stretching_constant_eV_per_Å2": 0.6}], "Zn's_neighbours_in_the_pure_crystal": [{"to": "1 O", "distance_Å": 1.98, "stretching_constant_eV_per_Å2": 5.2}, {"to": "3 O", "distance_Å": 2.0, "stretching_constant_eV_per_Å2": 4.9}, {"to": "1 O", "distance_Å": 2.54, "stretching_constant_eV_per_Å2": -0.8}], "principal_stiffnesses_against_moving_that_atom_alone_eV_per_Å2": {"Sn": [26.2, 30.4, 30.4], "Zn in the pure crystal": [10.7, 10.7, 10.9]}}, "PBEsol": {"mean_conductivity_at_300_K_without_free_carriers_W_per_m_K": {"pure": 23.3, "1e17 per cm³": 23.3, "1e18 per cm³": 23.3, "1e19 per cm³": 22.9, "1e20 per cm³": 20.5, "1e21 per cm³": 13.4}, "defects_per_cm3_that_lower_it_by": {"a tenth": 7.9e+19, "half": "over 1e21"}, "with_1e20_defects_per_cm3": {"fall_at_300_K_percent": 12, "added_thermal_resistivity_at_300_K_m_K_per_kW": 5.8, "conductivity_at_300_K_with_part_of_the_scattering_W_per_m_K": {"the change of mass alone": 21.2, "the change of the bonds alone": 21.3}, "other_conductivities_W_per_m_K": {"across c, at 300 K": {"pure": 26.2, "with_defects": 22.7}, "along c, at 300 K": {"pure": 17.5, "with_defects": 16.1}, "at 200 K": {"pure": 41.0, "with_defects": 33.7}, "at 400 K": {"pure": 16.3, "with_defects": 14.8}, "at 600 K": {"pure": 10.2, "with_defects": 9.59}, "with boundaries that limit free paths to 20 nm, at 300 K": {"pure": 5.48, "with_defects": 4.92}, "with boundaries that limit free paths to 100 nm, at 300 K": {"pure": 9.81, "with_defects": 8.4}, "with boundaries that limit free paths to 1000 nm, at 300 K": {"pure": 16.0, "with_defects": 13.6}}, "below_which_half_of_the_heat_is_carried_by_relaxation_times_at_300_K": {"frequency_THz": {"pure": 1.6}, "free_path_nm": {"pure": 190}}, "mean_scattering_rates_of_phonons_at_300_K_per_ns": {"0.5 THz": {"by_the_defects": 0.013, "by_their_mass_alone": 0.004, "by_their_bonds_alone": 0.0082, "in_the_pure_crystal": 1.9}, "1 THz": {"by_the_defects": 0.25, "by_their_mass_alone": 0.078, "by_their_bonds_alone": 0.16, "in_the_pure_crystal": 8.4}, "1.5 THz": {"by_the_defects": 1.8, "by_their_mass_alone": 0.58, "by_their_bonds_alone": 1.2, "in_the_pure_crystal": 22}, "2 THz": {"by_the_defects": 10, "by_their_mass_alone": 3.9, "by_their_bonds_alone": 7.3, "in_the_pure_crystal": 40}, "3 THz": {"by_the_defects": 47, "by_their_mass_alone": 35, "by_their_bonds_alone": 27, "in_the_pure_crystal": 120}, "4 THz": {"by_the_defects": 39, "by_their_mass_alone": 29, "by_their_bonds_alone": 33, "in_the_pure_crystal": 190}}}, "lowest_resonance": {"frequency_THz": 4.9}, "the_guest's_neighbours": [{"to": "3 O", "distance_Å": 1.99, "stretching_constant_eV_per_Å2": 13.4}, {"to": "1 O", "distance_Å": 2.0, "stretching_constant_eV_per_Å2": 12.1}, {"to": "1 O", "distance_Å": 2.26, "stretching_constant_eV_per_Å2": 1.3}], "Zn's_neighbours_in_the_pure_crystal": [{"to": "1 O", "distance_Å": 1.97, "stretching_constant_eV_per_Å2": 5.4}, {"to": "3 O", "distance_Å": 2.0, "stretching_constant_eV_per_Å2": 4.7}, {"to": "1 O", "distance_Å": 2.52, "stretching_constant_eV_per_Å2": -0.7}], "principal_stiffnesses_against_moving_that_atom_alone_eV_per_Å2": {"Sn": [24.8, 26.6, 26.6], "Zn in the pure crystal": [10.0, 10.0, 10.5]}}}, "agreement": "At 300 K, 1e20 of these defects per cm³ lower the mean conductivity by 12% in r²SCAN, 13% in HSE06 and 12% in PBEsol. So the methods agree closely on the added resistivity, whose largest value is 1.04 times the smallest. Beside that of the Zn that it replaces, the guest's mean stiffness is 165% higher in r²SCAN, 169% higher in HSE06 and 156% higher in PBEsol. In every method the changes of mass and of the bonds scatter about equally. The lowest resonance is at 5.0 THz in r²SCAN, 5.1 THz in HSE06 and 4.9 THz in PBEsol.", "structure": {"host": {"cell_in_Å": {"r²SCAN": {"a": 3.317, "c": 25.809}, "HSE06": {"a": 3.313, "c": 25.837}, "PBEsol": {"a": 3.317, "c": 25.791}}, "sites_in_r²SCAN": [["Zn", "3a", 0.0, 0.0, -0.0004], ["In", "3a", 0.0, 0.0, 0.2153], ["Ga", "3a", 0.0, 0.0, 0.4313], ["O", "3a", 0.0, 0.0, 0.0973], ["O", "3a", 0.0, 0.0, 0.3548], ["O", "3a", 0.0, 0.0, 0.507], ["O", "3a", 0.0, 0.0, 0.9232]], "starting_structure": "a calculated one from the Materials Project"}, "the_guest's_place_in_r²SCAN_as_fractions_of_the_cell": [0.0, 0.0, 0.003], "nearby_atoms_in_r²SCAN_in_Å_from_the_guest_with_x_along_a_and_y_in_the_plane_of_a_and_b": [["Sn", 0.0, 0.0, 0.0], ["O", 0.0, 0.0, -1.99], ["O", -1.68, -0.97, 0.44], ["O", 0.0, 1.94, 0.44], ["O", 1.68, -0.97, 0.44], ["O", 0.0, 0.0, 2.27], ["Ga", -1.7, -0.98, 2.54], ["Ga", 0.0, 1.96, 2.54], ["Ga", 1.7, -0.98, 2.54], ["Zn", 1.69, -2.98, -0.11], ["Zn", 1.73, 2.95, -0.11], ["Zn", -1.73, 2.95, -0.11], ["Zn", 3.42, 0.02, -0.11], ["Zn", -3.42, 0.02, -0.11], ["Zn", -1.69, -2.98, -0.11]]}, "notes": {"on all the methods": ["These values are for this defect alone, spread at random, with no clusters or precipitates. The higher concentrations may be far more than the crystal can dissolve.", "A charged defect comes with free carriers or with other defects that balance its charge, and their own scattering is left out, as is any heat that carriers conduct. For a shallow dopant, the free carriers can scatter more than the dopant does.", "The charge's pull on the ions is included only within the supercell. In 16 tests in r²SCAN, carrying it on to 11 Å by Coulomb's law typically raised the added resistivity by about 10% (from −4 to +21%), so it's probably a little low here, unless other charges screen that pull. The rates at the lowest frequencies typically rose by half, and at most nearly threefold, while some others fell. In 56 more tests it moved the lowest resonance by over 10% in about a tenth, and at most by a factor of two.", "In r²SCAN the defect has less symmetry in the small supercell than in the large one. So where HSE06 and PBEsol split neighbours or stiffnesses that are alike in r²SCAN, that's probably their small supercell's doing.", "Spin–orbit coupling is left out.", "In r²SCAN, the added resistivity at 1e20 per cm³ changes by 0.17% without the finest mesh of wavevectors, by relaxation times, and by 4.2% if the second neighbours' own force constants come from the strain alone.", "The real material's atoms are disordered, which scatters phonons strongly. This ordered model conducts much better, so a defect lowers its conductivity by a larger share.", "The pure crystal's own force constants and scattering rates were calculated once beforehand, in 1,491 core-hours, which the runs below leave out.", "VASP prints its BRMIX warning once in a charged cell's first, rough run, since that starts from neutral atoms' density. That one is harmless."]}, "run_times": ["r²SCAN relaxation in VASP (63 atoms): 599 s on 16 vCPUs (Intel Xeon).", "r²SCAN force constants in VASP, 2 runs (63 atoms): 3,174 to 3,393 s each on 16 vCPUs (AMD EPYC).", "the change in the force constants, and the supercell's stability, 4 runs: 2 s each on 4 vCPUs (AMD EPYC, Intel Xeon).", "r²SCAN relaxation in VASP (175 atoms): 1,622 s on 32 vCPUs (AMD EPYC).", "r²SCAN force constants in VASP, 4 runs (175 atoms): 1,707 to 3,500 s each on 32 vCPUs (AMD EPYC, Intel Xeon).", "the T-matrix, and the Boltzmann equation in phono3py, 3 runs: 176 to 261 s each on 16 vCPUs (AMD EPYC, Intel Xeon).", "the scattering's phase shifts, for any resonances, 3 runs: 73 to 87 s each on 16 vCPUs (AMD EPYC, Intel Xeon).", "HSE06 relaxation in VASP (63 atoms): 1,150 s on 16 vCPUs (Intel Xeon).", "HSE06 force constants in VASP, 5 runs (63 atoms): 1,468 to 1,985 s each on 16 vCPUs (AMD EPYC, Intel Xeon).", "PBEsol relaxation in VASP (63 atoms): 249 s on 16 vCPUs (AMD EPYC).", "PBEsol force constants in VASP (63 atoms): 1,739 s on 16 vCPUs (AMD EPYC)."]}